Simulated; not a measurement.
{"formula": "La2MgIr3P4", "space_group": "P-4m2", "property": "optical response and colour of a metal", "method": {"name": "r²SCAN", "program": "dft", "known_error": "In our tests on 21 metals, its reflectance near 633 nm missed the measured one by 4 percentage points in the median, but by 19 to 28 in copper, TiN and AuAl₂, and in an earlier test by 38 in VN."}, "notes": ["The spectrum is that of independent particles, without local fields or spin–orbit coupling. The free electrons' damping isn't calculated, but taken as 0.1 eV. The transitions between bands are smeared by 0.1 eV, and their lifetimes, which would smooth peaks and dips, are left out.", "A reflectance is a flat surface's at normal incidence, and the colour is that of its mirror reflection in daylight. They and ε are means over polarisations. The film is free-standing and has that mean ε, and the sunlight is AM1.5G. The sphere is far smaller than the wavelength, and a value for a range is a mean over photon energy. The dip is the lowest clear local minimum from 390 to 750 nm, and its place is only rough.", "r²SCAN misplaces the f levels of La, so the transitions from or to them are unreliable.", "The lowest plasmon is taken as the first energy at which ε₁ rises through zero with an ε₂ under 2, or under 5 if that zero is sharp. The strongest peak of energy loss can lie far higher. Over 8 eV ε₁ often grazes zero, so the plasmon can be many eV wide, and another zero could have counted. Its energy hasn't been tested against measurement."], "structure": {"cell": {"a": 4.245, "c": 9.836}, "sites": [["La", "2g", 0, 0.5, 0.2628], ["Mg", "1a", 0, 0, 0], ["Ir", "1b", 0.5, 0.5, 0], ["Ir", "2g", 0, 0.5, 0.6059], ["P", "1c", 0.5, 0.5, 0.5], ["P", "1d", 0, 0, 0.5], ["P", "2g", 0, 0.5, 0.8555]], "relaxed_in": "r²SCAN", "starting_structure": "a calculated one from the Alexandria database"}, "values": {"unscreened_plasma_energy_of_free_electrons_eV": 4.07, "least_unscreened_plasma_energy_over_polarisations_eV": 2.77, "polarisation_of_plasmon_and_onset": "across c", "lowest_plasmon_eV": 17.32, "interband_onset_eV": null, "reflectance_percent": {"450 nm": 36, "550 nm": 37, "633 nm": 38, "650 nm": 39}, "permittivity_at_633_nm": {"ε1": 2.6, "ε2": 9.6}, "dip_in_reflectance": {"wavelength_nm": 480, "reflectance_percent": 35}, "interband_ε2": {"0.5 eV": 40, "0.75 eV": 24, "1 eV": 22, "1.25 eV": 20, "1.5 eV": 13, "2 eV": 9.3, "3 eV": 11, "5 eV": 9.7}, "colour_CIELAB": {"L*": 67, "a*": 1, "b*": 1, "C*": 1}, "sunlight_absorbed_by_an_opaque_piece_percent": 50, "daylight_through_a_10_nm_film_percent": 41, "width_of_hyperbolic_range_eV": 0.0, "absorption_of_a_small_sphere_in_water_um2_per_um3": {"400 to 700 nm": 16, "700 to 1350 nm": 8.8}, "mean_interband_ε2_from_800_to_2500_nm": 22}, "ground_state": {"method": "r²SCAN", "program": "dft", "energy_above_hull_meV_per_atom": 50, "magnetic_order": "none"}, "notes_on_the_results": {"notes": ["The free electrons' plasma energy is 4.07 eV (4.6 across c and 2.8 along c). The plasmon is given for light polarised across c, where the crystal conducts best. That polarisation's ε₁ first rises through zero at 1.87 eV, but with an ε₂ of 9.5 that is too damped to count as a plasmon. The lowest zero that is sharp, or has little loss, is the plasmon at 17.32 eV.", "Up to 8 eV, the mean ε₂ of the transitions between bands has a local peak of 12 at 3.4 eV. For light polarised across c, the ε₂ of the transitions between bands is already over 1 at 0.3 eV, the lowest energy that is looked at, so no onset is given. A clear window, in which it stays under 1 just above the plasmon, is looked for only where the plasmon lies under 5 eV.", "The absorption of a small sphere of it in water has no strong, clear peak between 0.5 and 5 eV, but rises to 43 μm² per μm³ by 5 eV. The sphere's plasmon needs ε₁ near −3.5 and a small ε₂.", "From 4.78 eV to 5.34 eV, ε₁ is negative for one polarisation and positive for another, and that is the widest of several such stretches. But to count as hyperbolic it has to be larger in size than ε₂ in both, and no such range is 0.05 eV wide. Within that stretch it comes nearest at 4.88 eV, where ε is 2.7 + 9.5i across c and −1.4 + 11i along c."]}, "run_times": {"this_property": ["r²SCAN single point with independent-particle optics (10 atoms, 300 k-points, 75-point k-mesh for the optics, 145 bands, k·p interpolation between the k-points): 71 s on 4 vCPUs (AMD EPYC)."]}}